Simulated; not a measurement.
{"formula": "FeNbF6", "space_group": "P-1", "property": "refractive index and optical absorption", "method": {"name": "r²SCAN+U by independent particles, moved to HSE06's gap, without excitons, local fields, phonons or spin–orbit coupling", "program": "dft", "known_error": "We have no test on magnets, and in our tests on 54 other crystals with direct gaps over 1.2 eV, it missed the refractive index measured below the gap by 3% on average."}, "notes": ["The onsets share the error of HSE06's gap. In our tests on 44 magnetic insulators of 3d metals, HSE06 missed the measured gap, mostly an edge of absorption, by 0.7 eV on average, and was usually too wide.", "Coordinates of k are in the reciprocal axes of the conventional cell.", "The remaining notes are on the crystal's structure and ground state.", "A non-collinear magnetic order, of which none was calculated, may be lower.", "r²SCAN+U can choose the wrong magnetic order, or give one to a crystal that really has none.", "With a U, an order of the d orbitals can distort a crystal far more than it really does."], "caution": "Some of these results are doubtful; see the notes after them.", "structure": {"cell": {"a": 5.168, "b": 5.205, "c": 5.568, "alpha": 63.75, "beta": 65, "gamma": 62}, "sites": [["Fe", "1a", 0, 0, 0], ["Nb", "1h", 0.5, 0.5, 0.5], ["F", "2i", 0.1435, 0.3745, 0.7379], ["F", "2i", 0.2533, 0.8702, 0.2515], ["F", "2i", 0.3665, 0.7384, 0.7497]], "relaxed_in": "r²SCAN+U (U = 2.5 eV on Fe)", "starting_structure": "a calculated one from the Materials Project"}, "values": {"refractive_index_at_long_wavelengths": 1.57, "electronic_permittivity": 2.48, "refractive_index_at_589_nm": 1.63, "refractive_index_at_589_nm_by_polarisation": {"along a": 1.6, "nearly perpendicular to the ac plane": 1.62, "at 27° from c": 1.67}, "birefringence_at_long_wavelengths": 0.044, "birefringence_at_589_nm": 0.072, "abbe_number": null, "onset_of_direct_absorption_at_1_per_μm_eV": 2.32, "onset_above_band_gap_eV": 0.15, "onset_of_direct_absorption_at_10_per_μm_eV": 3.69, "direct_absorption_at_589_nm_per_μm": 0, "efficiency_of_an_ideal_solar_cell_0.5_μm_thick_by_direct_absorption_percent": 6.3}, "ground_state": {"method": "r²SCAN+U", "program": "dft", "energy_above_hull_meV_per_atom": 2, "magnetic_order": "ferrimagnetic"}, "notes_on_the_results": {"notes": ["Every transition is moved up by 1.51 eV, which makes the least direct gap 2.32 eV, as in HSE06. The band gap in HSE06 is 2.16 eV, and without phonons nothing is absorbed between the two.", "The transition across r²SCAN+U's least direct gap, at a point near k = (0.36, 0.44, −0.17), is forbidden or nearly so: its Kane energy 2|p|²/m is under 0.01 eV. No transition at that point up to 3.0 eV higher has a mean Kane energy of 1 eV.", "The polarisations' onsets lie close together: their spread, from where one reaches 1 per μm to where all do, is 0.04 eV.", "Up to 9 eV, the mean ε₂, smoothed, has peaks of 1.4 at 3.8 eV, 0.48 at 4.5 eV, 0.63 at 6.4 eV and 2.6 at 8.8 eV.", "The mean index doesn't rise from 656 nm to 486, where it is 1.61 and 1.55, so it has no Abbe number.", "Sunlight (AM1.5G) offers 11.3 mA/cm² above the band gap of 2.16 eV, of which a film 500 nm thick on a mirror, with no reflection at its front, absorbs 3.7 by direct transitions. With only the radiative loss of a perfect absorber with that gap, a film's efficiency would be 6.3%. That is as uncertain as the absorption near the edge.", "The shift exceeds the gap that it corrects, so the strength of the absorption near the edge is uncertain. Where that absorption is strong, the index is uncertain too, even at long wavelengths. In a magnet one shift for all transitions is crude, and those within an ion's own shell, which colour many such crystals, are missing.", "The remaining notes are on the crystal's structure and ground state.", "The crystal's relaxation began in space group R-3 with 8 atoms in the primitive cell, and didn't keep that symmetry.", "The crystal has moments on Nb, which has no U, and in our tests on such compounds the gap in r²SCAN+U was typically a third of HSE06's."]}, "run_times": {"this_property": ["HSE06 single point with band energies (8 atoms, 4×4×4 k-mesh, bands at 1 k-point, spin-polarised): 32 s on 16 vCPUs (AMD EPYC).", "r²SCAN+U single point with independent-particle optics, 2 runs (8 atoms, 392 k-points, spin-polarised): 56 s (1 k-point for the optics, 22 empty bands) and 3.4 min (35 empty bands) on 16 vCPUs (AMD EPYC).", "Together these used 78 vCPU-minutes."]}}